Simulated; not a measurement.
{"formula": "MgGaAlTe3Se", "space_group": "P1", "property": "lattice thermal conductivity", "of": {"temperature_K": 300}, "method": {"name": "the phonons' Boltzmann equation with three-phonon, four-phonon and isotope scattering, and wave-like tunnelling between branches, on forces from r²SCAN+rVV10", "program": "The DFT code, phono3py 4.13 and FourPhonon 1.3, with our own scripts for the force constants", "known_error": "In our test of r²SCAN near 300 K on 44 crystals that are bonded in three dimensions, it lay typically 13% above single crystals' measured values and 50% above polycrystals', and one in ten was off by a factor of 2."}, "notes": ["Ga and Al are ordered here on sites with like surroundings, over which a real sample may mix them at random. The conductivity is the ordered model's. Scattering by disorder is left out, so the disordered alloy's may be several times lower, above all where it mixes unlike masses.", "The conductivity is a mean over directions, for the perfect lattice as it is at 0 K, whether or not that survives to this temperature.", "The force constants were fitted to the forces in 296 randomly displaced supercells, with Born charges found by perturbation theory with r²SCAN.", "The strongest bonds set the cubic forces' share, which says little of a loosely held atom.", "The carriers' medians are weighted by the heat that each mode carries, and that of the free path needn't be the product of the other two. These medians follow whichever modes still carry the heat, so more scattering can raise them.", "Branches are counted from the lowest at each wavevector.", "The phonons' mesh has 1,573 wavevectors, and a listed mode's share of the heat is that of all its equivalent wavevectors together. The modes nearest Γ also stand for the longer waves that the mesh misses, so their shares, and those of the lowest frequencies, depend on the mesh.", "Tunnelling between branches is in the conductivity, and is left out of the shares of the heat and of the medians.", "The grains' walls are taken to scatter every phonon. The values by axis within one grain include tunnelling.", "An element's sites are numbered in the order in which the structure lists them.", "Wavevectors q are in the reciprocal axes of the conventional cell.", "The values leave out spin–orbit coupling.", "The remaining notes are on the crystal's structure and ground state.", "The gap in r²SCAN+rVV10 is typically 20 to 30% too narrow, by our tests.", "With spin–orbit coupling a gap in r²SCAN+rVV10 is usually too narrow, so it needn't be nearer the real one than the gap without."], "values": {"conductivity_W_per_m_K": 5.4, "conductivity_by_axis_W_per_m_K": {"a": 4.8, "b": 4.8, "c": 6.1}, "principal_conductivities_W_per_m_K": [4.6, 5.0, 6.7], "isotopically_pure_conductivity_W_per_m_K": 5.6, "conductivity_in_100_nm_grains_W_per_m_K": 2.9, "conductivity_by_axis_within_one_100_nm_grain_W_per_m_K": {"a": 2.6, "b": 2.6, "c": 3.2}, "frequency_below_which_heat_is_carried_in_100_nm_grains_cm-1": {"50%": 42, "90%": 83}, "percent_of_heat_by_the_lowest_three_branches_in_100_nm_grains": 72, "lattice_thermal_diffusivity_mm2_per_s": 4.2, "isochoric_heat_capacity_MJ_per_m3_K": 1.28, "heat_carriers": {"median_free_path_nm": 91, "median_speed_km_per_s": 1.9, "median_lifetime_ps": 43, "percent_of_heat_capacity_that_carries_half_the_heat": 1.3}, "frequency_below_which_heat_is_carried_cm-1": {"50%": 34, "90%": 73}, "percent_of_heat_by_frequency_cm-1": {"0 to 10": 5, "10 to 20": 17, "20 to 30": 19, "30 to 40": 23, "40 to 50": 14, "50 to 60": 6, "60 to 70": 4, "70 to 80": 5, "80 to 90": 3, "over 90": 4}, "percent_of_heat_by_branch": {"1": 33, "2": 28, "3": 22, "4": 2, "5": 2, "6": 3, "7 to 21": 9}, "modes_that_carry_the_most_heat": [{"branch": 1, "at": "q = (1/13, 0, 0)", "equivalent_wavevectors": 2, "frequency_cm-1": 8, "speed_km_per_s": 2.5, "lifetime_ps": 370, "percent_of_heat": 1.8}, {"branch": 1, "at": "q = (0, 1/11, 0)", "equivalent_wavevectors": 2, "frequency_cm-1": 9, "speed_km_per_s": 2.2, "lifetime_ps": 330, "percent_of_heat": 1.4}, {"branch": 1, "at": "q = (0, 1/11, −1/11)", "equivalent_wavevectors": 2, "frequency_cm-1": 9, "speed_km_per_s": 2.4, "lifetime_ps": 260, "percent_of_heat": 1.3}, {"branch": 3, "at": "q = (0, 0, 1/11)", "equivalent_wavevectors": 2, "frequency_cm-1": 17, "speed_km_per_s": 3.3, "lifetime_ps": 130, "percent_of_heat": 1.1}, {"branch": 3, "at": "q = (1/13, 0, −1/11)", "equivalent_wavevectors": 2, "frequency_cm-1": 20, "speed_km_per_s": 3.8, "lifetime_ps": 94, "percent_of_heat": 1.1}, {"branch": 3, "at": "q = (1/13, 0, 0)", "equivalent_wavevectors": 2, "frequency_cm-1": 16, "speed_km_per_s": 3.5, "lifetime_ps": 120, "percent_of_heat": 1.1}, {"branch": 3, "at": "q = (0, 1/11, 0)", "equivalent_wavevectors": 2, "frequency_cm-1": 21, "speed_km_per_s": 3.7, "lifetime_ps": 83, "percent_of_heat": 1.0}, {"branch": 3, "at": "q = (0, 1/11, −1/11)", "equivalent_wavevectors": 2, "frequency_cm-1": 20, "speed_km_per_s": 3.5, "lifetime_ps": 94, "percent_of_heat": 1.0}], "heat_capacity_weighted_anharmonic_linewidth_percent_of_frequency": 0.87, "cubic_forces_at_classical_thermal_displacements_percent_of_harmonic": 19, "four_phonon_percent_of_heat_carrying_phonons_scattering": 8, "tunnelling_percent_of_conductivity": 1}, "structure": {"cell": {"a": 6.045, "b": 6.12, "c": 7.111, "alpha": 115.19, "beta": 113.92, "gamma": 90.94}, "sites": [["Mg", "1a", 0, 0, 0], ["Ga", "1a", 0.4735, 0.4727, 0.9912], ["Al", "1a", 0.2389, 0.712, 0.4775], ["Te", "1a", 0.0914, 0.5681, 0.7147], ["Te", "1a", 0.5966, 0.1132, 0.7126], ["Te", "1a", 0.8517, 0.858, 0.2654], ["Se", "1a", 0.377, 0.3757, 0.2534]], "relaxed_in": "r²SCAN+rVV10", "starting_structure": "a calculated one from the Open Quantum Materials Database"}, "ground_state": {"method": "r²SCAN+rVV10", "program": "dft", "energy_above_hull_meV_per_atom": 27, "magnetic_order": "none"}, "notes_on_the_results": {"notes": ["The direction of the lowest principal value lies 44° from the normal to b and c.", "The conductivity would be 9% higher without four-phonon scattering, and 1% lower in the relaxation-time approximation.", "Our own correction for the longest sound waves, which phono3py's mesh samples poorly, gives 10% of the conductivity.", "By the fitted force constants, the lowest optical mode at Γ is 61 cm⁻¹, with 77% of its kinetic energy on Te (35% on Te2 and 27% on Te1); and the lowest mode of the waves that double the cell, at q = (0, 1/2, 0), is 36 cm⁻¹, with 64% of its kinetic energy on Te (31% on Te3 and 30% on Te1), 15% on Se and 12% on Ga. Under 40 cm⁻¹ the fit can be off by tens of cm⁻¹, and can hide a weak instability. A mode can be low because its atoms are heavy, so these shares needn't show which atom is held most loosely.", "A separate calculation of its harmonic spectrum, by frozen waves, found no imaginary mode at its own wavevectors."]}, "run_times": {"this_property": ["Drawing of randomly displaced supercells: 2 s on 4 vCPUs (AMD EPYC).", "r²SCAN+rVV10 single point, 206 runs: from 7 s (35 atoms, 9 k-points) to 19 s (35 atoms, 16 k-points) on 16 vCPUs (AMD EPYC), summing to 38 min.", "r²SCAN+rVV10 single point, 94 runs (21 atoms): from 16 s (9 k-points) to 32 s (12 k-points) on 4 vCPUs (AMD EPYC), summing to 35 min.", "r²SCAN DFPT permittivity and Born charges with their ground state (7 atoms, 96 k-points, further k-points of its own for the field's response): 50 s on 16 vCPUs (AMD EPYC).", "phono3py and FourPhonon, phonon Boltzmann transport with three-phonon scattering and randomly sampled four-phonon processes, after a fit of force constants to given forces (7 atoms, 1,573 three-phonon q-points): 12 min on 16 vCPUs (AMD EPYC).", "Together these used 16 vCPU-hours."]}}